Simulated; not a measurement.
{"formula": "Cs3RbRe2O8", "space_group": "C2/m", "property": "band gap", "method": {"name": "HSE06, without phonons or spin–orbit coupling", "program": "dft", "known_error": "We have no test on such magnets, and in our tests on 44 magnetic insulators of 3d metals HSE06 missed the measured gap by 0.7 eV on average."}, "notes": ["Spin–orbit coupling, which is left out, may change this gap.", "An atomic sphere holds only a third to three quarters of a 4d or 5d ion's spin.", "Coordinates of k are in the reciprocal axes of the conventional cell.", "The remaining notes are on the crystal's structure and ground state.", "r²SCAN can choose the wrong magnetic order, or give one to a crystal that really has none."], "caution": "The crystal's structure or ground state is in some doubt; see the notes after the results.", "structure": {"cell": {"a": 11.326, "b": 6.567, "c": 8.533, "beta": 92.07}, "sites": [["Cs", "2a", 0, 0, 0], ["Cs", "4i", 0.333, 0, 0.6685], ["Rb", "2c", 0, 0, 0.5], ["Re", "4i", 0.3337, 0, 0.2096], ["O", "4i", 0.1951, 0, 0.3041], ["O", "4i", 0.3489, 0, 0.0049], ["O", "8j", 0.1041, 0.2638, 0.7251]], "relaxed_in": "r²SCAN", "starting_structure": "a calculated one from the Alexandria database"}, "values": {"band_gap_eV": 2.25, "gap_type": "direct", "valence_top_at": "zone-boundary point k = (0.5, 0.5, 0)", "conduction_bottom_at": "zone-boundary point k = (0.5, 0.5, 0)", "least_direct_gap_eV": 2.25, "band_gap_with_spin_orbit_eV": null, "sizes_of_the_largest_moments_within_atomic_spheres_μB": {"Re": 0.3}}, "ground_state": {"method": "r²SCAN", "program": "dft", "energy_above_hull_meV_per_atom": 30, "band_gap_eV": 1.09, "band_gap_with_spin_orbit_eV": 1.08, "magnetic_order": "antiferromagnetic"}, "notes_on_the_results": {"notes": ["The valence bands are as high at a point near k = (0.11, 0.53, −0.44), to within 0.01 eV.", "HSE06 with spin–orbit coupling isn't set up here for magnets. The change that the coupling makes in r²SCAN would leave a gap of 2.23 eV, but what it does to this partly filled shell there needn't hold in HSE06.", "The remaining notes are on the crystal's structure and ground state.", "The crystal's relaxation began in space group P-3m1 with 14 atoms in the primitive cell, and didn't keep that symmetry.", "Against the structure on which the magnetic orders were first compared, the lowest one's relaxation strains the crystal by up to 1.9% and shifts atoms by up to 0.19 Å."]}, "run_times": {"this_property": ["HSE06 single point with band energies (14 atoms, 24 k-points, bands at 3 k-points, spin-polarised): 43 s on 16 vCPUs (Intel Xeon)."]}}